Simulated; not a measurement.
{"material": "amorphous SiO₂/largely crystalline HfO₂ with an oxide layer of 50% Nb and 50% Tl", "family": "dipole layers between amorphous silica and largely crystalline hafnia", "design": {"dopant": "Nb", "codopant": "Tl", "share": 50}, "added_cations_1e14_per_cm2": {"Nb": 3.63, "Tl": 3.63}, "method": "Learned potentials made this structure. NEP89 quenched the two films, and PET-MAD relaxed them, and then, with every mass set to 25 u, melted the middle of the stack at 5000 K, held it at 3200 K for 4.5 ps, cooled it to 1400 K in 9 ps and then to 100 K, and relaxed it. r²SCAN at 500 eV (PAW, Γ point, dipole correction) then relaxed it for up to 12 steps, towards 0.12 eV/Å. Atoms tagged 0 stayed where the potentials put them, and those tagged 2 moved as one body. The undoped stacks' and crystalline oxides' values were calculated beforehand in the DFT code, with the same PAW files. A threshold shift is the vacuum step of a blank, which is the same stack with a layer of HfO₂, less this stack's.", "check_against_measurements": "This method missed its check: for six elements, differences between mean shifts were 0.32 V off, where 0.25 was allowed and predicting no change gives 0.44. That supports a large change's direction, and not its size. The other quantities are unchecked. No measured shift was compared for Nb. No measured shift was compared for Tl.", "limits": "There is no silicon channel, gate metal or fixed charge, and the layer was put at the interface by hand. The potentials have no explicit long-range electrostatics. PET-MAD's energies favour large dipoles more than r²SCAN's do, so it probably exaggerates differences between layers. The slab's free faces can set its gap. The melt's height is fixed by an assumed volume for each oxide, which the added thickness mostly repeats.", "note": "This is one small glass. Its step scatters from glass to glass by 0.6 to 1.2 V, depending on the layer, so only the mean of many is a prediction. A state's shares are as the DFT code divides it among the atoms, and another division would give other shares.", "zero_of_the_shifts": "The blank only adds HfO₂ to HfO₂, which should shift nothing, yet its vacuum step lies 0.26 ± 0.05 V from that of the stack with no layer, for an unknown cause. So the zero of these shifts is unsure by about that much, and those from the blank were mostly more negative than the measured ones.", "threshold_shift_of_all_cells_V": {"mean": -0.577, "standard_error": 0.077, "cells": 125, "mean_from_the_stack_with_no_layer": -0.313}, "r2SCAN": {"vacuum_step_hafnia_less_silica_eV": -1.468, "slab_gap_eV": 3.549, "highest_filled_state_shares": {"O": 0.66, "Si": 0.02, "Hf": 0.01, "Tl": 0.3, "Nb": 0.01}, "lowest_empty_state_shares": {"O": 0.36, "Si": 0.0, "Hf": 0.09, "Tl": 0.0, "Nb": 0.55}, "threshold_shift_V": 0.921, "largest_force_left_eV_per_angstrom": 0.077, "dopants": {"Nb": {"effective_coordination_number": 4.14, "oxygen_bond_angstrom": 1.892, "share_of_its_oxygens_on_Si": 0.06, "share_of_its_oxygens_on_Hf": 0.69}, "Tl": {"effective_coordination_number": 2.72, "oxygen_bond_angstrom": 2.642, "share_of_its_oxygens_on_Si": 0.5, "share_of_its_oxygens_on_Hf": 0.58}}, "Si_O_Si_bridges": 44, "oxygens_on_one_Si": 8, "O_O_bonds": 0}, "structure_from_the_learned_potentials": {"cell_angstrom": [10.5, 10.5, 30.0], "elements": "O O Si Si O O O O O Si O O O Si Si Si O O Si O Si O O Si O Si O Si O O O O O O O Si Si O Si O Si Si Si O O O Si Si O Si O O O O Si O O Si O O O O O O Si O O O O O Si O Hf O O O O Hf Hf Hf O O O O O Hf O Hf O Hf O O O O Hf Hf O O Hf O O O Hf Hf Hf O O O O Hf O O Hf O O Hf Hf O O O O O O O O Hf O Hf O O O O Hf O O O Hf Hf O Hf O O Hf O O O O Tl O O O O O O Tl Tl O O Tl Nb Nb Nb Nb O", "tags": "01011100010100111110101100111011011000000010000101000001101110110101001122121222111121212111222212121112122211222112112212211112111212212221121211111111111111111111", "positions_angstrom": [[4.548, 9.423, 6.457], [9.901, 3.488, 9.504], [1.286, 8.733, 9.066], [0.609, 2.499, 9.977], [1.649, 2.607, 14.666], [3.431, 0.674, 10.662], [8.358, 1.677, 8.627], [8.595, 7.397, 7.92], [8.01, 4.345, 7.732], [4.798, 6.406, 10.403], [7.079, 8.586, 5.967], [0.138, 1.386, 11.076], [4.397, 6.359, 8.844], [4.321, 5.8, 7.347], [5.421, 8.633, 12.189], [3.229, 0.285, 12.246], [8.807, 8.633, 10.119], [8.146, 4.572, 12.222], [9.082, 3.616, 16.267], [0.946, 1.65, 8.609], [9.362, 7.315, 9.323], [2.76, 8.645, 8.378], [5.921, 1.302, 9.864], [3.126, 2.751, 14.054], [8.089, 6.135, 5.741], [7.242, 4.876, 6.388], [5.478, 7.502, 13.327], [4.364, 1.785, 9.931], [4.313, 9.695, 12.661], [6.336, 0.711, 5.485], [6.87, 9.364, 11.885], [3.562, 5.583, 11.079], [6.229, 2.314, 7.525], [4.829, 7.963, 10.826], [3.071, 4.019, 13.003], [0.662, 1.818, 6.998], [0.393, 9.435, 6.391], [3.767, 2.085, 8.459], [6.037, 2.273, 5.927], [2.039, 2.406, 6.422], [8.977, 3.139, 8.196], [6.831, 1.205, 8.525], [0.45, 10.376, 11.602], [0.237, 0.528, 6.092], [6.647, 10.227, 7.904], [4.456, 2.57, 5.786], [3.451, 2.866, 7.042], [8.363, 8.755, 11.676], [1.895, 8.942, 5.95], [3.142, 4.053, 11.381], [9.952, 2.892, 6.913], [6.951, 3.549, 5.415], [3.434, 4.455, 7.324], [9.718, 8.455, 5.798], [8.378, 7.651, 6.333], [4.369, 3.148, 10.806], [1.776, 3.452, 10.655], [3.227, 8.516, 6.804], [9.596, 9.703, 12.268], [8.212, 4.642, 15.352], [1.685, 10.437, 12.655], [3.613, 6.975, 6.477], [3.612, 1.578, 13.072], [6.278, 5.837, 10.788], [6.135, 9.835, 6.407], [8.841, 6.001, 10.084], [0.512, 7.299, 9.243], [8.245, 7.225, 12.24], [0.296, 9.447, 8.004], [5.799, 5.492, 6.781], [7.824, 5.857, 11.36], [1.156, 9.488, 10.453], [1.421, 0.2, 23.055], [5.255, 8.954, 22.576], [1.191, 7.244, 20.996], [0.052, 0.204, 24.528], [9.561, 3.984, 19.971], [9.258, 1.949, 24.155], [1.42, 7.2, 23.054], [9.258, 8.948, 24.158], [7.945, 9.764, 17.555], [1.779, 5.563, 18.815], [0.985, 0.23, 20.777], [0.864, 9.123, 18.582], [5.301, 7.203, 24.534], [0.033, 8.758, 20.315], [8.112, 0.199, 24.583], [5.326, 5.546, 20.401], [2.532, 1.95, 22.771], [0.485, 5.47, 20.294], [1.312, 3.655, 20.965], [0.012, 4.212, 16.771], [0.053, 7.203, 24.528], [8.112, 3.7, 24.582], [4.005, 8.948, 24.159], [6.669, 7.2, 23.06], [3.11, 5.945, 16.344], [0.005, 5.456, 22.571], [0.078, 2.128, 20.415], [7.78, 1.95, 22.772], [2.665, 3.341, 17.376], [6.056, 0.166, 20.918], [4.918, 2.211, 20.463], [1.42, 3.7, 23.054], [2.104, 0.174, 18.722], [8.112, 7.199, 24.585], [5.301, 0.202, 24.532], [7.781, 5.451, 22.771], [7.917, 3.508, 17.424], [1.085, 2.402, 16.56], [7.783, 8.949, 22.772], [5.301, 3.702, 24.534], [4.004, 5.449, 24.16], [7.162, 7.17, 17.117], [6.29, 1.957, 18.994], [4.005, 1.949, 24.161], [4.357, 2.039, 17.087], [9.602, 6.884, 19.528], [0.006, 8.954, 22.571], [5.254, 5.455, 22.576], [0.706, 1.694, 18.565], [0.052, 3.701, 24.526], [2.86, 3.701, 24.582], [2.674, 7.11, 14.033], [5.515, 0.395, 16.83], [7.755, 3.44, 19.401], [4.685, 8.3, 16.012], [6.67, 0.199, 23.06], [2.5, 0.81, 16.85], [5.493, 5.466, 15.155], [4.24, 2.713, 15.206], [2.86, 0.2, 24.582], [6.635, 5.213, 16.698], [0.005, 1.955, 22.569], [2.534, 8.95, 22.768], [8.575, 9.195, 20.07], [9.257, 5.45, 24.156], [6.669, 3.7, 23.06], [5.254, 1.955, 22.576], [7.692, 7.436, 19.102], [6.637, 7.235, 20.892], [2.859, 7.2, 24.581], [7.354, 0.136, 19.259], [2.532, 5.45, 22.77], [5.166, 3.923, 17.445], [6.035, 8.891, 18.989], [4.734, 6.227, 18.572], [9.551, 10.023, 15.445], [3.693, 1.492, 19.107], [9.572, 2.13, 15.832], [3.412, 9.57, 19.907], [8.678, 1.569, 19.912], [4.086, 7.135, 20.888], [6.465, 3.694, 20.971], [10.248, 4.938, 13.365], [6.659, 3.048, 13.382], [7.11, 5.401, 19.091], [4.079, 4.003, 20.086], [0.72, 6.79, 16.381], [4.264, 6.951, 14.752], [4.873, 8.751, 20.555], [6.341, 9.226, 16.465], [3.383, 5.082, 17.908], [7.156, 9.445, 14.928]]}, "structure_after_r2SCAN": {"cell_angstrom": [10.5, 10.5, 30.0], "elements": "O O Si Si O O O O O Si O O O Si Si Si O O Si O Si O O Si O Si O Si O O O O O O O Si Si O Si O Si Si Si O O O Si Si O Si O O O O Si O O Si O O O O O O Si O O O O O Si O Hf O O O O Hf Hf Hf O O O O O Hf O Hf O Hf O O O O Hf Hf O O Hf O O O Hf Hf Hf O O O O Hf O O Hf O O Hf Hf O O O O O O O O Hf O Hf O O O O Hf O O O Hf Hf O Hf O O Hf O O O O Tl O O O O O O Tl Tl O O Tl Nb Nb Nb Nb O", "tags": "01011100010100111110101100111011011000000010000101000001101110110101001122121222111121212111222212121112122211222112112212211112111212212221121211111111111111111111", "positions_angstrom": [[4.548, 9.423, 6.457], [9.902, 3.495, 9.499], [1.286, 8.733, 9.066], [0.619, 2.518, 9.969], [1.582, 2.858, 14.808], [3.394, 0.833, 10.761], [8.358, 1.677, 8.627], [8.595, 7.397, 7.92], [8.01, 4.345, 7.732], [4.794, 6.442, 10.409], [7.079, 8.586, 5.967], [0.163, 1.408, 11.074], [4.397, 6.359, 8.844], [4.321, 5.8, 7.347], [5.431, 8.725, 12.187], [3.218, 0.395, 12.333], [8.817, 8.656, 10.102], [8.166, 4.676, 12.306], [9.051, 4.092, 16.449], [0.946, 1.65, 8.609], [9.362, 7.325, 9.323], [2.76, 8.645, 8.378], [5.904, 1.314, 9.857], [3.052, 2.891, 14.154], [8.089, 6.135, 5.741], [7.242, 4.876, 6.388], [5.513, 7.686, 13.407], [4.365, 1.847, 9.945], [4.348, 9.819, 12.642], [6.336, 0.711, 5.485], [6.885, 9.428, 11.849], [3.549, 5.636, 11.092], [6.229, 2.314, 7.525], [4.831, 7.996, 10.856], [3.022, 4.046, 12.986], [0.662, 1.818, 6.998], [0.393, 9.435, 6.391], [3.767, 2.085, 8.459], [6.037, 2.273, 5.927], [2.039, 2.406, 6.422], [8.977, 3.139, 8.196], [6.831, 1.205, 8.525], [0.474, 10.396, 11.595], [0.237, 0.528, 6.092], [6.647, 10.227, 7.904], [4.456, 2.57, 5.786], [3.451, 2.866, 7.042], [8.375, 8.811, 11.654], [1.895, 8.942, 5.95], [3.134, 4.099, 11.369], [9.952, 2.892, 6.913], [6.951, 3.549, 5.415], [3.434, 4.455, 7.324], [9.718, 8.455, 5.798], [8.378, 7.651, 6.333], [4.388, 3.229, 10.794], [1.788, 3.483, 10.624], [3.227, 8.516, 6.804], [9.611, 9.737, 12.252], [8.17, 5.11, 15.532], [1.682, 10.463, 12.675], [3.613, 6.975, 6.477], [3.529, 1.602, 13.316], [6.273, 5.874, 10.817], [6.135, 9.835, 6.407], [8.832, 6.022, 10.102], [0.512, 7.299, 9.243], [8.252, 7.291, 12.242], [0.296, 9.447, 8.004], [5.799, 5.492, 6.781], [7.821, 5.91, 11.381], [1.178, 9.499, 10.452], [1.35, 0.702, 23.26], [5.185, 9.456, 22.781], [1.126, 7.736, 21.199], [-0.018, 0.706, 24.733], [9.5, 4.484, 20.192], [9.187, 2.452, 24.361], [1.349, 7.702, 23.259], [9.187, 9.451, 24.363], [7.9, 10.172, 17.752], [1.719, 6.023, 18.99], [0.919, 0.732, 20.99], [0.832, 9.608, 18.809], [5.23, 7.705, 24.739], [-0.036, 9.25, 20.523], [8.042, 0.702, 24.789], [5.266, 6.033, 20.592], [2.462, 2.452, 22.977], [0.435, 5.966, 20.488], [1.252, 4.156, 21.171], [-0.007, 4.675, 16.924], [-0.018, 7.705, 24.734], [8.042, 4.203, 24.788], [3.934, 9.451, 24.364], [6.598, 7.702, 23.265], [3.105, 6.452, 16.55], [-0.065, 5.958, 22.776], [0.015, 2.63, 20.613], [7.71, 2.453, 22.977], [2.622, 3.81, 17.474], [6.023, 0.671, 21.11], [4.879, 2.686, 20.648], [1.35, 4.202, 23.26], [2.05, 0.676, 18.954], [8.041, 7.702, 24.79], [5.23, 0.704, 24.738], [7.711, 5.953, 22.976], [7.91, 4.011, 17.632], [1.036, 2.838, 16.724], [7.712, 9.452, 22.977], [5.23, 4.204, 24.74], [3.934, 5.952, 24.366], [7.088, 7.637, 17.303], [6.242, 2.454, 19.177], [3.935, 2.451, 24.366], [4.305, 2.483, 17.246], [9.544, 7.382, 19.725], [-0.065, 9.457, 22.777], [5.184, 5.957, 22.782], [0.674, 2.207, 18.769], [-0.018, 4.204, 24.732], [2.789, 4.203, 24.788], [2.718, 7.33, 14.094], [5.491, 0.84, 17.046], [7.706, 3.931, 19.606], [4.687, 8.746, 16.052], [6.599, 0.701, 23.266], [2.439, 1.249, 17.066], [5.46, 5.827, 15.349], [4.159, 3.009, 15.318], [2.79, 0.702, 24.788], [6.603, 5.668, 16.898], [-0.065, 2.457, 22.775], [2.463, 9.453, 22.973], [8.51, 9.692, 20.269], [9.186, 5.952, 24.362], [6.598, 4.203, 23.265], [5.183, 2.458, 22.782], [7.638, 7.936, 19.291], [6.584, 7.724, 21.09], [2.789, 7.702, 24.787], [7.298, 0.623, 19.423], [2.462, 5.953, 22.975], [5.112, 4.37, 17.594], [5.968, 9.374, 19.19], [4.68, 6.685, 18.76], [9.504, 10.485, 15.57], [3.655, 1.988, 19.279], [9.505, 2.591, 16.032], [3.371, 10.119, 20.185], [8.629, 2.058, 20.079], [4.031, 7.632, 21.062], [6.411, 4.183, 21.175], [10.216, 5.364, 13.484], [6.645, 3.409, 13.665], [7.046, 5.885, 19.283], [4.038, 4.482, 20.257], [0.725, 7.292, 16.653], [4.279, 7.302, 14.876], [4.829, 9.249, 20.766], [6.299, 9.673, 16.609], [3.339, 5.534, 18.088], [7.136, 9.925, 15.089]]}, "run_times": ["melt and quench of 2 cells with the learned potential PET-MAD, 64 runs (164 atoms): 2,164 to 11,485 s each on 4 vCPUs (AMD EPYC, Intel Xeon).", "r²SCAN relaxation, 126 runs (164 atoms): 118 to 1,470 s each on 16 vCPUs (AMD EPYC, Intel Xeon).", "HSE06 single point, 4 runs (164 atoms): 446 to 1,003 s each on 16 vCPUs (AMD EPYC, Intel Xeon)."]}